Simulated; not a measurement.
{"formula": "CsLiMnS2", "space_group": "I-4m2", "property": "electric field gradients and quadrupole couplings", "method": {"name": "r²SCAN", "program": "dft", "known_error": "In our tests on 74 crystals, none a known magnet or with a U, 83 quadrupole couplings lay typically 10% from the measured ones, but small ones can be far off, and in four salts with nearly degenerate d orbitals Fe's Mössbauer splittings were mostly 1.6 to 3 times too large."}, "notes": ["The gradients are for atoms at rest. Vzz is the tensor's principal value of largest size. A coupling is the size of eQVzz/h, for the isotope's tabulated quadrupole moment Q (Stone, IAEA, INDC(NDS)-0833, 2021).", "The gradients are those of the magnetic state, whose order, uneven filling of the orbitals or slight distortion can give a site a gradient or an asymmetry that the structure's symmetry forbids. Where it makes a site's atoms differ, the largest is given. An NQR line leaves out the hyperfine field of that order, which would split it.", "The remaining notes are on the crystal's structure and ground state.", "r²SCAN can choose the wrong magnetic order, or give one to a crystal that really has none."], "caution": "The crystal's structure or ground state is in some doubt; see the notes after the results.", "structure": {"cell": {"a": 4.132, "c": 14.076}, "sites": [["Cs", "2a", 0, 0, 0], ["Li", "2c", 0, 0.5, 0.25], ["Mn", "2d", 0, 0.5, 0.75], ["S", "4e", 0, 0, 0.3405]], "relaxed_in": "r²SCAN", "starting_structure": "a calculated one from the Materials Project"}, "values": {"sites": {"Cs": {"Vzz_1e21_V_per_m2": -3.9, "asymmetry": 0.0, "isotope": "133Cs", "quadrupole_coupling_size_MHz": 0.324, "highest_NQR_line_MHz": 0.069}, "Li": {"Vzz_1e21_V_per_m2": 0.019, "asymmetry": 0.01, "isotope": "7Li", "quadrupole_coupling_size_MHz": 0.018, "highest_NQR_line_MHz": 0.009}, "Mn": {"Vzz_1e21_V_per_m2": 3.03, "asymmetry": 0.0, "Vzz_axis": "along c", "isotope": "55Mn", "quadrupole_coupling_size_MHz": 24.2, "highest_NQR_line_MHz": 7.25}, "S": {"Vzz_1e21_V_per_m2": 3.52, "asymmetry": 0.55, "isotope": "33S", "quadrupole_coupling_size_MHz": 5.9, "highest_NQR_line_MHz": 3.1}}}, "ground_state": {"method": "r²SCAN", "program": "dft", "energy_above_hull_meV_per_atom": 0, "magnetic_order": "antiferromagnetic"}, "notes_on_the_results": {"notes": ["By Löwdin's projections, Mn's d orbitals hold 5.42 electrons, and dxy + dx²−y² − (dxz + dyz)/2 − dz² is +0.04, with z along the axis of Vzz. These counts move charge from anions to cations, so they compare only between sites with like neighbours, and to about 0.03 electron. A positive imbalance makes Vzz more positive, but uneven p orbitals, which aren't counted, often outweigh it.", "The remaining notes are on the crystal's structure and ground state.", "Without a U, the gap in r²SCAN of a compound with moments on an open d shell can be several times too narrow."]}, "run_times": {"this_property": ["r²SCAN single point with electric field gradients (10 atoms, 160 k-points, spin-polarised): 57 s on 4 vCPUs (Intel Xeon).", "r²SCAN single point (10 atoms, 160 k-points, spin-polarised): 70 s on 4 vCPUs (Intel Xeon).", "Together these used 8.5 vCPU-minutes."]}}